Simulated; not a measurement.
{"formula": "ErAuPb", "space_group": "F-43m", "property": "Mössbauer parameters", "of": {"nucleus": "197Au"}, "method": {"name": "r²SCAN", "program": "our DFT code", "known_error": "In our tests on ten salts, and no alloy, its splittings missed the measured ones by 0.4 mm/s on average, and by as much where they were small."}, "notes": ["The parameters are for atoms at rest. They are calculated with harder PAW data than usual. Velocities are for the γ ray of 77.3 keV.", "The line was fitted to shifts from −1.47 to +2.45 mm/s, so one outside that range may be further off.", "The values leave out spin–orbit coupling.", "The remaining notes are on the crystal's structure and ground state.", "Er is calculated as trivalent, with its 4f electrons held in the core, so their moment and levels are left out. Its PAW file is pslibrary's, regenerated with an added f projector that was set by agreement with VASP.", "The ground state's values with spin–orbit coupling are our DFT code's without it, plus the changes that VASP finds in r²SCAN, since our DFT code can't add it with our PAW files that hold 4f electrons in the core."], "caution": "The crystal's structure or ground state is in some doubt; see the notes after the results.", "structure": {"cell": {"a": 6.739}, "sites": [["Er", "4a", 0, 0, 0], ["Au", "4c", 0.25, 0.25, 0.25], ["Pb", "4b", 0.5, 0.5, 0.5]], "relaxed_in": "r²SCAN", "starting_structure": "a measured one from the Crystallography Open Database"}, "values": {"sites": {"Au": {"isomer_shift_mm_per_s": null, "quadrupole_splitting_mm_per_s": 0}}}, "ground_state": {"method": "r²SCAN", "program": "our DFT code", "energy_above_hull_meV_per_atom": 0, "magnetic_order_without_4f_moments": "none"}, "notes_on_the_results": {"notes": ["At Au the isomer shift comes out as +4.86 mm/s.", "By Löwdin's projections, Au's d orbitals hold 9.54 electrons. These counts move charge from anions to cations, so they compare only between sites with like neighbours, and to about 0.03 electron.", "The isomer shift is against a source in Pt, from the density at the nucleus by a straight line that is fitted to the measured shifts of 12 sites. It misses those by nearly a fifth of their range, so the shift isn't given as a value. Any hyperfine field from the 4f moments of Er is left out.", "The remaining notes are on the crystal's structure and ground state.", "The ground state's bands, in r²SCAN, touch or overlap only slightly, and that functional can close a real gap."]}, "run_times": {"this_property": ["Our DFT code, r²SCAN single point with electric field gradients, 2 runs (3 atoms, 800 eV cutoff): 23 s (17×17×17 k-mesh) and 54 s (24×24×24 k-mesh) on 4 vCPUs (AMD EPYC).", "Our DFT code, r²SCAN single point (3 atoms, 14×14×14 k-mesh): 13 s on 4 vCPUs (AMD EPYC).", "Together these used 6.0 vCPU-minutes."]}}